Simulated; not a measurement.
{"formula": "V6RuIr", "space_group": "Amm2", "property": "relaxed structure and formation energy", "method": {"name": "r²SCAN", "program": "dft", "known_error": "On alloys and other crystals with few anions or none in our tests, it missed measured formation enthalpies by 0.05 eV per atom and volumes by 1.5% on average. Its competing phases and elements may have used any of our builds. Put on one zero, their energies agreed within 0.13 meV per atom in nine of ten, but about one magnetic run in fifty ended in another state."}, "notes": ["A learned potential took the relaxation's first steps, and DFT finished it. No distortion of lower symmetry was looked for, except any that an order of spins or orbitals brings, so the crystal may be unstable against one.", "The values with spin–orbit coupling rest on a further run, with no atom moved. All the others leave it out.", "The hull is built from a list of measured and predicted phases of these elements, in the same method. Most of those were relaxed by a learned potential and then loosely by DFT, which in a few left the potential's cell as it was.", "In our tests the cohesive energies of 22 transition metals missed by 0.4 eV per atom on average, and a compound carries its elements' errors in proportion.", "The states at the Fermi level are averaged over about 0.1 eV.", "A label such as V1 counts that element's sites, in the structure's order.", "The formation energy is relative to bcc V, hcp Ru and fcc Ir.", "Our list of phases has no other structure of this formula, so none was compared."], "structure": {"cell": {"a": 4.202, "b": 5.976, "c": 8.427}, "sites": [["V", "2a", 0, 0, 0], ["V", "2b", 0.5, 0, 0.2467], ["V", "4d", 0, 0.2419, 0.2479], ["V", "4e", 0.5, 0.2458, 0.9993], ["Ru", "2a", 0, 0, 0.499], ["Ir", "2b", 0.5, 0, 0.7503]], "relaxed_in": "r²SCAN", "before_relaxation": {"source": "a calculated one from the Alexandria database", "space_group": "Amm2", "cell": {"a": 4.235, "b": 6.019, "c": 8.47}, "sites": [["V", "2a", 0, 0, 0], ["V", "2b", 0.5, 0, 0.2473], ["V", "4d", 0, 0.2417, 0.2484], ["V", "4e", 0.5, 0.2454, 0.9996], ["Ru", "2a", 0, 0, 0.4992], ["Ir", "2b", 0.5, 0, 0.7505]]}}, "values": {"formation_energy_eV_per_atom": -0.412, "energy_above_hull_meV_per_atom": 40, "cohesive_energy_eV_per_atom": 5.59, "band_gap_eV": 0.0, "states_at_fermi_level_per_eV_per_atom": 0.57, "unenhanced_sommerfeld_coefficient_mJ_per_K2_per_mol_of_atoms": 1.35, "density_g_per_cm3": 9.4, "volume_Å3_per_atom": 13.22, "magnetic_order": "none", "formation_energy_with_spin_orbit_eV_per_atom": -0.416, "band_gap_with_spin_orbit_eV": 0.0, "states_at_fermi_level_with_spin_orbit_per_eV_per_atom": 0.58, "dimensions_of_bonding": 3, "is_polar": true, "nearest_neighbours_Å": {"V–V": 2.54, "V–Ir": 2.56, "V–Ru": 2.56}, "neighbours": {"V1": "10 V (8 at 2.54 to 2.62 and 2 at 2.96 Å), 2 Ir at 2.97 Å and 2 Ru at 2.99 Å", "V2": "10 V (6 at 2.55, 2 at 2.61 and 2 at 2.96 Å), 2 Ir at 2.99 Å and 2 Ru at 2.99 Å", "V3": "10 V at 2.54 to 3.08 Å, 2 Ru at 2.56 and 2.60 Å and 2 Ir at 2.61 Å", "V4": "10 V (4 at 2.55 to 2.61 and 6 at 2.94 to 3.04 Å), 2 Ir at 2.56 and 2.60 Å and 2 Ru at 2.59 Å", "Ru": "12 V (8 at 2.56 to 2.60 and 4 at 2.99 Å) and 2 Ir at 2.98 Å", "Ir": "12 V (8 at 2.56 to 2.61 and 4 at 2.97 to 2.99 Å) and 2 Ru at 2.98 Å"}, "lowest_mixture_of_other_formulas": [{"formula": "V3Ir", "space_group": "Pm-3n", "share_of_atoms": 0.5, "formation_energy_eV_per_atom": -0.563, "structure_is_from": "the Materials Project"}, {"formula": "V3Ru", "space_group": "Immm", "share_of_atoms": 0.5, "formation_energy_eV_per_atom": -0.341, "structure_is_by_analogy": true}], "energy_above_that_mixture_meV_per_atom": 40}, "notes_on_the_results": {"notes": ["No lower state came from starting with parallel or opposed spins."]}, "run_times": {"relaxation_and_ground_state": ["The learned potential PET-OMat, first guess at the structure, which DFT may not use (8 atoms): 8 s on 4 vCPUs (AMD EPYC).", "r²SCAN single point, 16 runs (8 atoms): from 11 s (288 k-points, light settings) to 30 s (900 k-points) on 4 vCPUs (AMD EPYC), summing to 6.2 min.", "r²SCAN single point, 4 runs (16 atoms, spin-polarised, light settings): from 18 s (144 k-points) to 29 s (180 k-points) on 16 vCPUs (AMD EPYC), summing to 89 s.", "r²SCAN relaxation, 2 runs (8 atoms): 14 s (441 k-points, 5 steps) and 17 s (900 k-points, 4 steps) on 16 vCPUs (AMD EPYC).", "r²SCAN single point with band energies (8 atoms, 420 k-points, bands at 346 k-points): 17 s on 16 vCPUs (AMD EPYC).", "r²SCAN single point with density of states (8 atoms, 216 k-points, 1,728-point k-mesh for the density of states): 14 s on 16 vCPUs (AMD EPYC).", "r²SCAN+SOC single point with density of states (8 atoms, 216 k-points, 1,728-point k-mesh for the density of states): 34 s on 16 vCPUs (AMD EPYC).", "Together these used 74 vCPU-minutes."]}}